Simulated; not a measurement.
{"formula": "Cu3VSe2S2", "space_group": "Cmm2", "property": "relaxed structure and formation energy", "method": {"name": "r²SCAN", "program": "dft", "known_error": "On compounds other than oxides and halides in our tests, it missed measured formation enthalpies by 0.06 eV per atom and volumes by 1.6% on average. Its competing phases and elements may have used any of our builds. Put on one zero, their energies agreed within 0.13 meV per atom in nine of ten, but about one magnetic run in fifty ended in another state."}, "notes": ["A learned potential took the relaxation's first steps, and DFT finished it. No distortion of lower symmetry was looked for, except any that an order of spins or orbitals brings, so the crystal may be unstable against one.", "The hull is built from a list of measured and predicted phases of these elements, in the same method. Most of those were relaxed by a learned potential and then loosely by DFT, which in a few left the potential's cell as it was.", "In our tests the cohesive energies of 22 transition metals missed by 0.4 eV per atom on average, and a compound carries its elements' errors in proportion.", "A label such as Cu1 counts that element's sites, in the structure's order.", "The formation energy is relative to fcc Cu, bcc V, trigonal Se and orthorhombic S₈.", "Our list of phases has no other structure of this formula, so none was compared.", "The relaxed crystal is itself among the listed phases, one from the Materials Project.", "r²SCAN puts Cu's and Ag's filled d levels too high, so such a compound's gap is typically 0.6 to 1.1 eV too narrow, and can close."], "values": {"formation_energy_eV_per_atom": -0.649, "energy_above_hull_meV_per_atom": 0, "cohesive_energy_eV_per_atom": 4.06, "band_gap_eV": 1.04, "gap_is_direct": false, "least_direct_gap_eV": 1.41, "density_g_per_cm3": 4.68, "volume_Å3_per_atom": 20.55, "magnetic_order": "none", "dimensions_of_bonding": 3, "is_polar": true, "nearest_neighbours_Å": {"V–S": 2.21, "Cu–S": 2.27, "V–Se": 2.34}, "neighbours": {"Cu1": "2 S at 2.28 Å, 2 Se at 2.40 Å and 2 V at 2.70 and 2.78 Å [CuS₂Se₂ tetrahedron, angles 104 to 112°]", "Cu2": "2 S at 2.27 Å, 2 Se at 2.42 Å and 2 V at 2.74 Å [CuS₂Se₂ tetrahedron, angles 105 to 115°]", "V": "2 S at 2.21 Å, 2 Se at 2.34 Å and 6 Cu (1 at 2.70, 4 at 2.74 and 1 at 2.78 Å) [VS₂Se₂ tetrahedron]", "Se": "1 V at 2.34 Å and 3 Cu (1 at 2.40 and 2 at 2.42 Å)", "S": "1 V at 2.21 Å and 3 Cu (2 at 2.27 and 1 at 2.28 Å)"}, "shortest_distances_of_other_pairs_Å": {"Cu–Cu": 3.81}, "lowest_mixture_of_other_formulas": [{"formula": "Cu3VSeS3", "space_group": "R3m", "share_of_atoms": 0.667, "formation_energy_eV_per_atom": -0.684, "structure_is_by_analogy": true}, {"formula": "Cu3VSe4", "space_group": "P-43m", "share_of_atoms": 0.333, "formation_energy_eV_per_atom": -0.576, "structure_is_from": "the Materials Project"}], "energy_above_that_mixture_meV_per_atom": -1}, "structure": {"cell": {"a": 7.615, "b": 7.886, "c": 5.475}, "sites": [["Cu", "2a", 0, 0, 0], ["Cu", "4c", 0.25, 0.25, 0.4821], ["V", "2a", 0, 0, 0.4928], ["Se", "4d", 0.2524, 0, 0.7372], ["S", "4e", 0, 0.2274, 0.258]], "relaxed_in": "r²SCAN", "before_relaxation": {"source": "a calculated one from the Materials Project", "space_group": "Cmm2", "cell": {"a": 7.712, "b": 7.868, "c": 5.515}, "sites": [["Cu", "2a", 0, 0, 0], ["Cu", "4c", 0.25, 0.25, 0.4779], ["V", "2a", 0, 0, 0.4913], ["Se", "4d", 0.2496, 0, 0.7369], ["S", "4e", 0, 0.23, 0.2575]]}}, "notes_on_the_results": {"notes": ["Through its 2 Se and 2 S, each Cu shares edges with 2 V, and corners with 8 Cu (Cu–S/Se–Cu 109 to 114°). Through its 2 Se and 2 S, V shares edges with 6 Cu.", "No moments survive from a start with parallel spins.", "The band gap is indirect, from the zone-boundary point k = (0, 1, 0.5) to the zone-boundary point k = (0, 0, 0.5). The least direct gap lies at a point near k = (0, 1, 0.14). Here k is in the reciprocal axes of the conventional cell."]}, "run_times": {"relaxation_and_ground_state": ["r²SCAN single point, 2 runs (8 atoms): 11 s (54 k-points, spin-polarised) and 13 s (240 k-points) on 4 vCPUs (AMD EPYC).", "r²SCAN relaxation (8 atoms, 54 k-points, 5 steps): 11 s on 4 vCPUs (AMD EPYC).", "r²SCAN single point with band energies, 3 runs (8 atoms, 54 k-points): from 9 s (bands at 10 k-points) to 19 s (bands at 79 k-points) on 4 vCPUs (AMD EPYC), summing to 42 s.", "Together these used 5.1 vCPU-minutes."]}}